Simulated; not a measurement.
{"formula": "PbBiO(PO4)", "space_group": "P-1", "property": "refractive index and optical absorption", "method": {"name": "r²SCAN by independent particles, moved to HSE06's gap, without excitons, local fields, phonons or spin–orbit coupling", "program": "dft", "known_error": "In our tests on 54 crystals with direct gaps over 1.2 eV, it missed the refractive index measured below the gap by 3% on average, while Abbe numbers were about a quarter too high, and absorption near the edge was often only half the measured."}, "notes": ["If p, d or f levels of Pb and Bi form a band edge, spin–orbit coupling mixes them, which can brighten a weak or forbidden transition, though not one that parity forbids, and can shrink the spread between polarisations.", "The onsets share the error of HSE06's gap. In our tests on 56 compounds of Tl, Pb or Bi, HSE06 without spin–orbit coupling missed the measured gap by 0.5 eV on average, and was usually too wide.", "Coordinates of k are in the reciprocal axes of the conventional cell.", "The remaining notes are on the crystal's structure and ground state.", "With spin–orbit coupling a gap in r²SCAN is usually too narrow, so it needn't be nearer the real one than the gap without."], "caution": "Some of these results are doubtful; see the notes after them.", "structure": {"cell": {"a": 5.894, "b": 6.939, "c": 6.992, "alpha": 106.97, "beta": 108.67, "gamma": 102.01}, "sites": [["Pb", "2i", 0.1634, 0.1181, 0.3257], ["Bi", "2i", 0.3863, 0.7293, 0.9464], ["P", "2i", 0.186, 0.6581, 0.3615], ["O", "2i", 0.0211, 0.2384, 0.6394], ["O", "2i", 0.0619, 0.42, 0.2024], ["O", "2i", 0.2604, 0.9941, 0.9619], ["O", "2i", 0.3414, 0.6695, 0.5912], ["O", "2i", 0.3737, 0.781, 0.2907]], "relaxed_in": "r²SCAN", "starting_structure": "a calculated one from the Materials Project"}, "values": {"refractive_index_at_long_wavelengths": 2.0, "electronic_permittivity": 4.02, "refractive_index_at_589_nm": 2.05, "refractive_index_at_589_nm_by_polarisation": {"at 33° from c": 2.02, "at 29° from b": 2.06, "at 38° from a": 2.08}, "birefringence_at_long_wavelengths": 0.052, "birefringence_at_589_nm": 0.058, "abbe_number": 29, "onset_of_direct_absorption_at_1_per_μm_eV": 4.83, "onset_above_band_gap_eV": 0.16, "onset_of_direct_absorption_at_10_per_μm_eV": 5.06, "direct_absorption_at_589_nm_per_μm": 0, "efficiency_of_an_ideal_solar_cell_0.5_μm_thick_by_direct_absorption_percent": 0.0}, "ground_state": {"method": "r²SCAN", "program": "dft", "energy_above_hull_meV_per_atom": 0, "magnetic_order": "none"}, "notes_on_the_results": {"notes": ["Every transition is moved up by 0.75 eV, which makes the least direct gap 4.81 eV, as in HSE06. The band gap in HSE06 is 4.67 eV, and without phonons nothing is absorbed between the two.", "The transition across r²SCAN's least direct gap, at a point near k = (0.39, 0.33, −0.22), is weak: its Kane energy 2|p|²/m is 0.46 eV, as a mean over polarisations. The first transition at that point whose mean Kane energy is 1 eV or more lies 0.54 eV higher.", "Some polarisation reaches 1 per μm at 4.81 eV, and at 4.99 eV all of them do, a spread of 0.18 eV. The first polarisation lies at 42° from c and the last at 46° from b, 88° apart.", "Up to 12 eV, the mean ε₂, smoothed, has a peak of 6.5 at 7.5 eV.", "Spin–orbit coupling, which is left out, narrows the least direct gap by 0.36 eV, and may move the onsets by as much.", "The remaining notes are on the crystal's structure and ground state.", "Without spin–orbit coupling, a wide gap in r²SCAN of an oxide of Bi is typically within about 10% of the measured edge of absorption."]}, "run_times": {"this_property": ["HSE06 single point with band energies (16 atoms, 36 k-points, bands at 13 k-points): 27 s on 16 vCPUs (AMD EPYC).", "r²SCAN single point with independent-particle optics, 2 runs (16 atoms, 80 k-points): 11 s (1 k-point for the optics, 29 empty bands) and 2.4 min (52 empty bands) on 16 vCPUs (AMD EPYC).", "Together these used 48 vCPU-minutes."]}}